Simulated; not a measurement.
{"material": "amorphous Ta₆₀La₂₃Al₁₇ oxide", "nominal_atomic_percent": {"Al": 5.48, "La": 7.42, "O": 67.74, "Ta": 19.35}, "how_its_cells_were_made": "The learned potential PET-MAD-S 1.6 cooled 6 melts of about 99 atoms (starting temperature 3900 to 4400 K) at 85 to 97 K/ps, with its pressure corrected to DFT's, to 45% of their starting temperature, and then to 300 K in a few ps. VASP, in r²SCAN+rVV10 without spin, then relaxed each glass's atoms and volume at 0 K. Springs kept the hot anions from pairing. So fast a quench leaves more disorder than a real glass has, and the composition may really crystallise or unmix.", "cell": "Number 4 of 6. One cell's values scatter about the glass's.", "atoms_in_the_cell": {"Al": 6, "La": 7, "O": 67, "Ta": 19}, "structure": {"method": "A learned potential's quench, last relaxed in r²SCAN+rVV10 by our DFT code.", "cubic_cell_side_angstrom": 11.054, "positions_angstrom": {"Al": [[8.56, 6.18, 10.24], [5.81, 0.65, 4.65], [4.3, 1.57, 7.29], [2.74, 7.32, 2.55], [7.74, 8.64, 8.71], [5.52, 2.86, 9.22]], "La": [[0.44, 8.39, 0.38], [4.92, 8.91, 0.28], [5.43, 3.96, 5.07], [8.8, 6.06, 2.34], [9.46, 1.78, 4.1], [5.75, 5.8, 8.23], [1.95, 3.52, 8.42]], "O": [[6.87, 8.19, 1.9], [6.06, 1.34, 8.12], [9.84, 4.93, 7.22], [11.0, 6.2, 1.32], [9.36, 0.52, 6.38], [7.11, 9.04, 10.33], [7.55, 5.26, 0.4], [4.53, 1.57, 5.42], [1.93, 5.4, 6.85], [6.2, 10.59, 5.97], [9.59, 8.82, 8.78], [8.89, 4.17, 4.34], [4.32, 8.07, 2.41], [1.37, 3.98, 2.06], [4.61, 6.91, 10.15], [1.33, 0.11, 0.46], [6.11, 2.39, 10.93], [9.78, 4.88, 9.97], [8.19, 10.79, 3.85], [7.26, 3.81, 9.32], [10.87, 2.62, 8.25], [0.56, 2.12, 4.92], [10.7, 10.21, 4.28], [1.32, 8.56, 9.34], [3.05, 2.42, 0.52], [2.53, 1.48, 2.95], [3.88, 1.83, 9.16], [4.4, 4.35, 9.78], [3.28, 8.27, 7.27], [5.53, 0.08, 3.08], [4.54, 6.0, 6.18], [7.57, 2.37, 1.86], [3.94, 10.72, 7.38], [9.09, 2.15, 10.32], [9.77, 10.32, 0.13], [1.38, 8.03, 5.5], [6.13, 8.41, 7.76], [0.76, 10.08, 7.06], [7.23, 10.86, 1.12], [4.61, 8.43, 4.97], [4.56, 0.3, 0.58], [7.95, 10.39, 8.0], [8.26, 2.63, 7.28], [7.09, 1.78, 5.17], [1.7, 5.07, 10.39], [6.25, 5.92, 3.53], [3.45, 9.98, 9.91], [2.59, 2.05, 6.82], [7.16, 5.4, 6.22], [7.79, 6.82, 8.84], [5.06, 2.68, 2.61], [2.75, 6.35, 4.01], [9.38, 8.77, 6.08], [9.08, 7.54, 0.18], [9.39, 8.67, 2.4], [1.71, 0.47, 9.03], [10.37, 1.31, 1.99], [9.36, 6.84, 4.51], [2.54, 7.17, 0.8], [0.53, 2.68, 10.79], [3.11, 3.55, 4.3], [2.52, 10.84, 4.93], [3.93, 4.94, 1.56], [1.63, 8.72, 2.76], [4.98, 3.43, 7.44], [7.22, 8.41, 4.58], [9.58, 3.93, 1.36]], "Ta": [[2.8, 6.66, 5.89], [3.49, 5.59, 10.95], [0.25, 4.45, 0.67], [8.94, 9.18, 4.19], [9.92, 9.96, 7.34], [2.35, 1.8, 4.91], [5.85, 7.69, 3.51], [9.36, 3.55, 8.5], [2.22, 9.78, 8.33], [4.93, 9.24, 6.64], [1.34, 9.52, 4.44], [7.86, 3.33, 0.21], [8.24, 9.31, 0.79], [5.94, 1.23, 1.61], [2.97, 0.79, 10.56], [3.15, 3.14, 2.32], [10.71, 1.06, 0.28], [8.89, 5.43, 5.66], [7.49, 0.92, 6.95]]}}, "density": {"method": "The volume that VASP's r²SCAN+rVV10 gave after the learned potential's quench.", "known_error": "It was 4% from the measured density (root mean square) in 45 oxide glasses and dense films.", "g_per_cm3": 6.94}, "thermal_conductivity": {"method": "Calculated by the harmonic theory of Allen and Feldman, in r²SCAN+rVV10 without spin, by our plane-wave PAW DFT code. That relaxed the cell's atoms again at its volume, to 0.003 eV/Å, and found its force constants by perturbation theory, at 500 eV and Γ. They were interpolated to 4×4×4 wavevectors, with the long-ranged forces of the Born charges. A mode's diffusivity sums its couplings to the others by the heat flux, and we gave that sum's delta function a Gaussian's standard deviation of 1.1 meV, which is four spacings of the lower half of the modes. The modes have Bose–Einstein statistics, and the structure is frozen at every temperature. Anharmonicity, the long free paths of sound waves, any electrons' heat and a film's interfaces are left out.", "known_error": "It usually reads low, and it failed its check on films. For about 55 bulk oxide glasses at room temperature, it gave a median 0.8 of the measured value, and 0.65 to 1.1 for eight in ten. About a quarter of those were measured as diffusivities, which we multiplied by our own heat capacities. For 19 oxide and nitride films the median was 0.8 too, but that range was 0.5 to 1.6, and it predicted the changes between one laboratory's films no better than assuming none. In–Zn and In–Ga–Zn oxides read 0.45 to 0.75, and no oxide of Hf or Zr could be checked. Other temperatures are nearly unchecked, and the cold values can be much lower still, as Si₃N₄'s was at 100 K.", "cautions": ["Some of these results are doubtful; see the notes after them."], "at_300_k_w_per_m_k": 0.638, "along_x_y_and_z_at_300_k_w_per_m_k": [0.653, 0.618, 0.642], "by_temperature_w_per_m_k": {"100 K": 0.322, "150 K": 0.436, "200 K": 0.523, "250 K": 0.589, "300 K": 0.638, "400 K": 0.701, "500 K": 0.738, "600 K": 0.761}, "notes_on_the_results": {"cautions": ["In this cell, some interpolated modes away from Γ are imaginary, and are left out."]}}, "dielectric_response": {"method": "Perturbation theory in r²SCAN+rVV10 by our DFT code, on a shifted 2×2×2 mesh, with the ions' part from the harmonic modes at Γ. One soft mode can dominate that part in a cell.", "known_error": "These weren't themselves checked against measurements. In 356 oxide cells both constants were a median 2% above those of a method in VASP, whose static constant erred by about 25% against measured oxides. That one was 1.6 to 1.8 times too high for five of nine films with much La or Zr, and only 0.4 to 0.6 of the four highest measured constants, those of Nb₂O₅, SrTa₂O₆, LaLuO₃ and a bismuth borate.", "electronic_dielectric_constant": 4.0, "static_dielectric_constant": 20.5, "mean_born_charges_e": {"Al": 3.18, "La": 4.44, "O": -2.34, "Ta": 5.61}}, "run_times": ["r²SCAN+rVV10 relaxation, perturbation theory with a field and Allen–Feldman sums in our DFT code (99 atoms): 573 s on 16 vCPUs (AMD EPYC)."]}